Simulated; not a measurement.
{"formula": "UO3", "space_group": "Pm-3m", "property": "point defect", "of": {"defect": "interstitial O"}, "method": {"name": "HSE06 supercell at one k-point, with the atoms held where r²SCAN left them after a search in PBEsol, and corrected for its size", "program": "VASP 6.6.1, with our DFT code for the band gap and the permittivities, and pydefect 0.10.1 for the correction"}, "notes": ["Each charge's spin was chosen at a k-point that splits degenerate levels, and in PBEsol unless another came close there, so a higher one may be the true one. Only the nearest neighbours are listed, so longer bonds may be left out.", "The remaining notes are on the crystal's structure and ground state.", "A real form can lie above another if it is made at high pressure or temperature. DFT can also misrank two forms, as r²SCAN puts rutile above anatase, and hcp Co above bcc.", "Where empty 5f levels set the gap, that in r²SCAN can be far narrower than a hybrid functional's, and we haven't tested it against measurement.", "With spin–orbit coupling a gap in r²SCAN is usually too narrow, so it needn't be nearer the real one than the gap without."], "caution": "Some of these results are doubtful; see the notes after them.", "values": {"host_band_gap_eV": 3.24, "stable_charges": [2, 1, 0, -2], "transition_levels": [{"charges": "+2/+1", "above_valence_band_eV": 0.63, "below_conduction_band_eV": 2.61}, {"charges": "+1/0", "above_valence_band_eV": 1.24, "below_conduction_band_eV": 2.0}, {"charges": "0/-2", "above_valence_band_eV": 3.03, "below_conduction_band_eV": 0.21}]}, "structure": {"cell": {"a": 4.14}, "sites": [["U", "1a", 0, 0, 0], ["O", "3d", 0.5, 0, 0]], "relaxed_in": "r²SCAN", "starting_structure": "a measured one from the Crystallography Open Database"}, "ground_state": {"method": "r²SCAN", "program": "our DFT code", "energy_above_hull_meV_per_atom": 19, "magnetic_order": "none"}, "notes_on_the_results": {"notes": ["The perfect crystal gains by a distortion that a defect or a carrier set off in another calculation, so it is probably unstable at 0 K, and these numbers are for the undistorted form.", "Charges from +2 to −2 were calculated, in a supercell of 48 atoms whose images lie 10.1 Å apart. There, at one mean-value k-point, away from Γ, VASP relaxed 17 defect structures with PBEsol, and then, with r²SCAN, the best at each charge that the defect held. A relaxation stops, often at its first step in the second functional, once it is predicted to gain under 4 meV more in the first or 8 meV in the second, and that gain is counted. One that runs out of steps may have up to 50 meV left. The size correction (after Kumagai and Oba) uses a static permittivity of 23.", "VASP then ran HSE06 on five of the defect's structures and on the perfect cell, with the atoms held. Those are the states that were stable in r²SCAN or might become so, and the hybrid hasn't tested any other charge. The valence-band top is the perfect cell's highest level, moved by r²SCAN's step from its k-point to the true top, and the gap of 3.2 eV is HSE06's by our DFT code. These values leave out spin–orbit coupling, which narrows the ground state's gap by 0.84 eV.", "As the Fermi level rises through the gap, the defect's charge goes from +2 to +1, then 0, then −2. (+2/+1) lies 0.63 eV above the valence-band top and 2.61 eV below the conduction-band bottom. (+1/0) lies 1.24 eV above the valence-band top and 2.00 eV below the conduction-band bottom. (0/−2) lies 3.03 eV above the valence-band top and 0.21 eV below the conduction-band bottom. It takes more than one electron at once (negative U), and there the charge −1 lies 0.47 eV higher.", "Counting from the valence-band top, the study from r²SCAN's energies, in the same gap, has (+2/+1) at 0.29 eV; (+1/0) at 1.09 eV; (0/−2) at 2.35 eV.", "At a charge of −2, it has 1 U at 1.85 Å, and one O atom has moved 0.8 Å away from it. At a charge of 0, it has 1 O at 1.46 Å, and one O atom has moved 0.7 Å away from it. At a charge of +1, with one unpaired electron and 94% of the atoms' spin on two O, it has 1 O at 1.34 Å, and one O atom has moved 0.9 Å off its site. At a charge of +2, it has 2 O at 1.44 Å.", "At a charge of +2, HSE06 leaves a force of 1.2 eV/Å, net of any in the perfect cell, on an atom, so that state might gain up to some tenths of an eV by relaxing.", "Much of the conduction-band bottom lies on U, whose 5f levels r²SCAN misplaces, so the defect's levels are less sure than usual. That near the conduction-band bottom, and at so high a charge, (0/−2) may not lie in the gap at all, given the error of the correction for the cell's size. Not every starting structure settled in the search for a distortion that traps a hole at a charge of −2, so a lower state at a charge of −1 may have been missed.", "HSE06 often makes so wide a gap too narrow, by a few tenths of an eV or, in the widest, by over 2 eV, so levels may lie further from one edge or both than is given, and one just inside the true gap may be missed.", "The remaining notes are on the crystal's structure and ground state.", "The crystal lies 19 meV per atom above another structure of this formula, one from our own calculations in space group I4/mmm."], "on_the_method": {"known_error": "This sort of defect wasn't checked systematically, but donors' levels deeper than 0.1 eV were 0.3 eV from measured ones on average, and anion vacancies' 0.5 eV."}}, "run_times": {"this_property": ["Our DFT code, r²SCAN single point (4 atoms, 128 k-points): 2 s on 4 vCPUs (AMD EPYC).", "Our DFT code, HSE06 single point (4 atoms, 128 k-points): 5 s on 16 vCPUs (Intel Xeon).", "Our DFT code, r²SCAN single point with band energies (4 atoms, 256 k-points, bands at 4 k-points): 6 s on 4 vCPUs (Intel Xeon).", "Our DFT code, r²SCAN DFPT Γ-point phonons, permittivity and Born charges with their ground state (4 atoms, 256 k-points, 256-point k-mesh for the field's response in a reduced basis, 800-point k-mesh for the sum of the electric susceptibility): 91 s on 4 vCPUs (Intel Xeon).", "pydefect, finite-size charge corrections, 25 runs: 2 to 4 s each on 4 vCPUs, summing to 57 s.", "Its runs, timed or not, include those on the perfect crystal, and the semilocal search for the defect's structures."]}}